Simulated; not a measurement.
{"formula": "Ta2ZnC", "space_group": "P6_3/mmc", "property": "electric field gradients and quadrupole couplings", "method": {"name": "r²SCAN", "program": "dft", "known_error": "In our tests on 74 crystals, 83 quadrupole couplings of various elements lay typically 10% from the measured ones, and within 25% four times in five, though small ones can be far off."}, "notes": ["The gradients are for atoms at rest. Vzz is the tensor's principal value of largest size. A coupling is the size of eQVzz/h, for the isotope's tabulated quadrupole moment Q (Stone, IAEA, INDC(NDS)-0833, 2021).", "Spin–orbit coupling is left out, which can move the gradients at and beside Ta. In our tests it moved some heavy elements' by next to nothing, and Bi's in Bi₂Se₃ by over half."], "caution": "Some of these results are doubtful; see the notes after them.", "values": {"sites": {"Ta": {"Vzz_1e21_V_per_m2": 9.37, "asymmetry": 0.0, "isotope": "181Ta", "quadrupole_coupling_size_MHz": 718, "highest_NQR_line_MHz": 154}, "Zn": {"Vzz_1e21_V_per_m2": -8.23, "asymmetry": 0.0, "Vzz_axis": "along c", "isotope": "67Zn", "quadrupole_coupling_size_MHz": 24.3, "highest_NQR_line_MHz": 7.29}, "C": {"Vzz_1e21_V_per_m2": 0.24, "asymmetry": 0.0}}}, "structure": {"cell": {"a": 3.106, "c": 13.627}, "sites": [["Ta", "4f", "1/3", "2/3", 0.5893], ["Zn", "2c", "1/3", "2/3", 0.25], ["C", "2a", 0, 0, 0]], "relaxed_in": "r²SCAN", "starting_structure": "a calculated one from the Open Quantum Materials Database"}, "ground_state": {"method": "r²SCAN", "program": "dft", "energy_above_hull_meV_per_atom": 79, "magnetic_order": "none"}, "notes_on_the_results": {"notes": ["At Ta and C, a coarser mesh of k-points may change the gradient by up to a quarter, or by 0.04 × 10²¹ V/m² where it is small.", "The remaining notes are on the crystal's structure and ground state.", "Spin–orbit coupling takes the ground state's density of states at the Fermi level from 0.23 to 0.17 per eV per atom."]}, "run_times": {"this_property": ["r²SCAN single point with electric field gradients (8 atoms, 4,056 k-points): 9 s on 16 vCPUs (AMD EPYC).", "r²SCAN single point with electric field gradients (8 atoms, 2,000 k-points): 17 s on 4 vCPUs (AMD EPYC).", "Together these used 3.5 vCPU-minutes."]}}